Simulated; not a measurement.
{"formula": "TlCeNiF6", "space_group": "P-31c", "property": "effective masses", "method": {"name": "r²SCAN+U without spin–orbit coupling or phonons, as the bare bands' conductivity masses, averaged over each edge's carriers at 300 K", "program": "The DFT code and BoltzTraP2 26.3.1"}, "notes": ["A carrier's mass is the harmonic mean over directions.", "The distance to the next band is the least at one k-point, among the states within 0.1 eV of the edge.", "A density-of-states mass is that of one band with both spins which would hold as many carriers.", "Spin–orbit coupling on its heavy atoms can change the masses markedly.", "The moments are held in their order, which a real crystal may have lost at 300 K. Another order, even of nearly the same energy, can halve or double a heavy mass.", "Values are capped at 50 mₑ. A heavier mass is only rough, and the interpolation's noise can make it far too light.", "These masses can depend strongly on the U, and with the same U two codes differed by a quarter in one of our tests. Real carriers in such a crystal may hop as small polarons, which are left out.", "The remaining notes are on the crystal's structure and ground state.", "In our tests on five chlorides and bromides, the gap in r²SCAN with a U was up to 1.5 eV too narrow. We have tested no fluoride, whose gap may be several eV too narrow.", "r²SCAN+U can choose the wrong magnetic order, or give one to a crystal that really has none."], "caution": "Some of these results are doubtful; see the notes after them.", "structure": {"cell": {"a": 5.865, "c": 11.364}, "sites": [["Tl", "2b", 0, 0, 0], ["Ce", "2c", "1/3", "2/3", 0.25], ["Ni", "2d", "2/3", "1/3", 0.25], ["F", "12i", 0.0372, 0.3921, 0.6509]], "relaxed_in": "r²SCAN+U (U = 1 eV on Ce and 2.4 eV on Ni)", "starting_structure": "a calculated one from the Alexandria database"}, "values": {"electron_mass_mₑ": "over 50", "electron_masses_by_direction_mₑ": {"in the ab plane": "over 50", "along c": "over 50"}, "electron_density_of_states_mass_mₑ": "over 50", "conduction_bottom_at": "Γ", "distance_to_the_next_conduction_band_of_its_spin_eV": 0.0, "distance_to_the_conduction_bottom_of_the_other_spin_eV": 0.04, "hole_mass_mₑ": "over 50", "hole_masses_by_direction_mₑ": {"in the ab plane": "over 50", "along c": "over 50"}, "hole_density_of_states_mass_mₑ": 35, "effective_density_of_valence_states_at_300_K_per_cm3": 5.1e+21, "valence_top_at": "M", "distance_to_the_next_valence_band_of_its_spin_eV": 0.0, "distance_to_the_valence_top_of_the_other_spin_eV": 2.66}, "ground_state": {"method": "r²SCAN+U", "program": "dft", "energy_above_hull_meV_per_atom": 134, "magnetic_order": "ferromagnetic", "kind_of_order_is_decided_in_this_method": false}, "notes_on_the_results": {"notes": ["The conduction band comes within 0.02 eV of its bottom at M too.", "Electrons, whose edge lies at Γ: 430 mₑ in the ab plane and 490 along c, with a harmonic mean of 450. Their band comes within 0.02 eV of that edge at M, where the gap counts as direct. Their density-of-states mass, that of one band with both spins which would hold as many carriers as all their valleys do, is 50 mₑ. Two bands of one spin meet at the edge, to within 5 meV. The other spin's edge lies about 0.04 eV higher.", "Holes, whose edge lies at M: 1200 mₑ in the ab plane and 14000 along c, with a harmonic mean of 1800. Their density-of-states mass, that of one band with both spins which would hold as many carriers as all their valleys do, is 34.6 mₑ. Two bands of one spin meet at the edge, to within 5 meV. The other spin's edge lies about 2.66 eV lower.", "HSE06 puts the conduction bottom at M, so the electrons' masses may differ from these.", "The gap of these bands, 2.28 eV, is well under HSE06's, 4.11, but HSE06 can overstate the gaps of such compounds, so either may be the nearer.", "The conduction band may be cerium's 4f, which r²SCAN misplaces.", "The remaining notes are on the crystal's structure and ground state.", "The magnetic order is undecided, since the lowest states are too close to rank with confidence."], "on_the_method": {"known_error": "We have no test on magnets or on bands as narrow as its electrons' and holes', whose masses depend strongly on the functional and the U, and whose real carriers often hop as small polarons."}}, "run_times": {"this_property": ["r²SCAN+U single point with band energies, 6 runs (18 atoms, 150 k-points, spin-polarised): from 19 s (bands at 15 k-points) to 3.2 min (bands at 320 k-points) on 16 vCPUs, summing to 7.6 min.", "BoltzTraP2, band interpolation and Boltzmann transport (18 atoms, 13 bands, 128 irreducible k-points): 5 s on 4 vCPUs (Intel Xeon).", "Together these used 2.0 vCPU-hours."]}}